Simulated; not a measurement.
{"material": "amorphous SiO₂/largely crystalline HfO₂ with an oxide layer of 75% Tm and 25% Po", "family": "dipole layers between amorphous silica and largely crystalline hafnia", "design": {"dopant": "Po", "codopant": "Tm", "share": 75}, "added_cations_1e14_per_cm2": {"Po": 1.81, "Tm": 5.44}, "method": "Learned potentials made this structure. NEP89 quenched the two films, and PET-MAD relaxed them, and then, with every mass set to 25 u, melted the middle of the stack at 5000 K, held it at 3200 K for 4.5 ps, cooled it to 1400 K in 9 ps and then to 100 K, and relaxed it. r²SCAN in our DFT code at 500 eV (PAW, Γ point, dipole correction) then relaxed it for up to 12 steps, towards 0.12 eV/Å. Atoms tagged 0 stayed where the potentials put them, and those tagged 2 moved as one body. The undoped stacks' and crystalline oxides' values were calculated beforehand in our DFT code, with the same PAW files. A threshold shift is the vacuum step of a blank, which is the same stack with a layer of HfO₂, less this stack's. The learned potential is poor for open 4f shells, so it melted Lu in place of Tm, and only the DFT relaxation tells the two apart. There Tm is trivalent, with its 4f electrons held in the core, so their levels are left out of the gap.", "check_against_measurements": "This method missed its check: for six elements, differences between mean shifts were 0.32 V off, where 0.25 was allowed and predicting no change gives 0.44. That supports a large change's direction, and not its size. The other quantities are unchecked. No measured shift was compared for Po. No measured shift was compared for Tm.", "limits": "There is no silicon channel, gate metal or fixed charge, and the layer was put at the interface by hand. The potentials have no explicit long-range electrostatics. PET-MAD's energies favour large dipoles more than r²SCAN's do, so it probably exaggerates differences between layers. The slab's free faces can set its gap. The melt's height is fixed by an assumed volume for each oxide, which the added thickness mostly repeats.", "note": "This is one small glass. Its step scatters from glass to glass by 0.6 to 1.2 V, depending on the layer, so only the mean of many is a prediction. A state's shares are as our DFT code divides it among the atoms, and another division would give other shares.", "caution": "Some of these results are doubtful; see the notes after them.", "zero_of_the_shifts": "The blank only adds HfO₂ to HfO₂, which should shift nothing, yet its vacuum step lies 0.26 ± 0.05 V from that of the stack with no layer, for an unknown cause. So the zero of these shifts is unsure by about that much, and those from the blank were mostly more negative than the measured ones.", "threshold_shift_of_all_cells_V": {"mean": -0.529, "standard_error": 0.073, "cells": 125, "mean_from_the_stack_with_no_layer": -0.262}, "r2SCAN": {"vacuum_step_hafnia_less_silica_eV": 0.111, "slab_gap_eV": 2.828, "highest_filled_state_shares": {"O": 0.95, "Si": 0.0, "Hf": 0.05, "Po": 0.0, "Tm": 0.0}, "lowest_empty_state_shares": {"O": 0.46, "Si": 0.03, "Hf": 0.01, "Po": 0.49, "Tm": 0.01}, "threshold_shift_V": -1.936, "largest_force_left_eV_per_angstrom": 0.175, "dopants": {"Po": {"effective_coordination_number": 3.48, "oxygen_bond_angstrom": 2.051, "share_of_its_oxygens_on_Si": 0.75, "share_of_its_oxygens_on_Hf": 0.12}, "Tm": {"effective_coordination_number": 5.16, "oxygen_bond_angstrom": 2.229, "share_of_its_oxygens_on_Si": 0.46, "share_of_its_oxygens_on_Hf": 0.73}}, "Si_O_Si_bridges": 36, "oxygens_on_one_Si": 24, "O_O_bonds": 0}, "structure_from_the_learned_potentials": {"cell_angstrom": [10.5, 10.5, 29.0], "elements": "O Si O O O O O O Si Si O O O Si O O O Si O O Si O O O Si Si O Si Si Si Si O O O O O O Si Si O Si O Si O O O O O Si Si O O O Si O O O Si O O Si O Si O O Si Si O O O O O Hf O O O Hf O O O O O O O O O Hf O Hf O O O O O O O Hf O O O O O Hf O Hf O O O Hf O Hf Hf Hf O O O Hf O Hf Hf O O O Hf Hf O Hf O Hf O O Hf O O O Hf O Hf Hf Hf O Hf O O Po O O Tm O Po O O O O Tm O O Tm Tm O O O Tm Tm O", "tags": "110000110001111101010001101100011000100010010101110001001001010101101000212111222211222212122122111221111212222212121111211221222122111112122111111111111111111111111", "positions_angstrom": [[0.843, 5.762, 11.565], [0.809, 1.118, 9.269], [7.84, 9.416, 5.642], [8.157, 5.403, 7.431], [1.144, 0.239, 5.888], [3.814, 4.537, 5.629], [3.53, 5.006, 14.644], [6.952, 0.822, 9.571], [5.002, 1.686, 6.164], [2.759, 5.348, 6.591], [5.724, 2.92, 5.418], [8.089, 8.75, 13.078], [4.341, 0.295, 9.5], [2.492, 9.607, 14.909], [5.852, 7.442, 11.914], [1.598, 2.794, 12.993], [7.448, 3.324, 8.939], [9.799, 5.344, 11.342], [1.737, 1.59, 8.01], [7.729, 0.971, 18.799], [8.158, 5.497, 5.803], [0.932, 2.723, 5.69], [3.029, 6.828, 6.01], [9.336, 4.957, 9.826], [7.606, 9.12, 16.312], [9.995, 9.21, 8.694], [9.842, 8.544, 10.168], [3.279, 0.019, 10.68], [6.322, 9.556, 6.208], [4.019, 7.942, 6.626], [8.679, 4.283, 8.481], [5.216, 5.674, 10.03], [3.584, 8.73, 14.144], [1.177, 5.092, 6.49], [6.14, 9.698, 7.825], [0.122, 8.522, 5.645], [7.2, 1.939, 14.185], [4.744, 5.787, 8.488], [5.435, 4.437, 5.872], [9.903, 0.354, 8.743], [4.944, 6.095, 11.602], [5.652, 0.36, 5.547], [0.051, 3.935, 6.268], [8.446, 2.04, 11.227], [9.838, 3.474, 7.663], [5.969, 2.645, 11.152], [8.956, 8.503, 7.681], [1.76, 0.038, 10.089], [8.517, 1.38, 14.949], [7.235, 2.296, 10.219], [4.578, 7.365, 8.062], [5.369, 8.294, 5.794], [9.338, 4.465, 5.314], [5.117, 5.294, 14.347], [8.583, 6.984, 5.403], [2.973, 9.179, 6.535], [0.498, 2.208, 10.385], [1.333, 9.26, 6.492], [5.412, 1.902, 7.709], [3.421, 1.193, 11.829], [9.041, 8.372, 6.059], [2.133, 0.459, 14.083], [1.845, 1.586, 6.391], [8.776, 6.515, 11.871], [5.596, 4.886, 7.435], [2.746, 1.69, 13.249], [5.675, 0.552, 8.646], [3.397, 1.702, 5.981], [3.364, 6.381, 11.861], [3.217, 5.222, 8.174], [0.969, 8.95, 8.049], [6.674, 5.241, 5.174], [6.431, 7.831, 23.4], [3.491, 9.051, 11.284], [10.388, 6.092, 23.773], [1.628, 10.31, 19.438], [5.492, 8.619, 13.753], [4.092, 2.699, 20.054], [2.33, 9.588, 23.82], [5.134, 9.58, 23.77], [2.648, 4.333, 21.996], [10.429, 4.344, 21.81], [4.48, 0.286, 18.835], [4.162, 4.613, 17.813], [2.33, 6.082, 23.814], [7.904, 0.834, 22.009], [6.43, 0.831, 23.396], [7.576, 9.585, 23.826], [10.192, 4.299, 19.711], [10.435, 0.835, 21.813], [5.351, 4.963, 12.709], [10.38, 2.596, 23.764], [2.654, 0.833, 22.005], [1.032, 5.654, 18.984], [5.185, 7.825, 21.811], [7.907, 7.838, 22.015], [1.326, 9.528, 17.564], [6.025, 6.575, 19.443], [4.066, 2.244, 14.036], [5.177, 4.33, 21.804], [2.324, 2.587, 23.815], [5.754, 10.37, 12.761], [2.678, 1.505, 19.173], [8.976, 9.431, 20.166], [10.128, 2.286, 12.196], [10.437, 7.849, 21.82], [9.036, 6.002, 20.162], [7.901, 4.339, 22.003], [3.768, 6.082, 22.287], [7.571, 2.584, 23.815], [9.019, 6.088, 22.299], [1.18, 4.337, 23.393], [1.845, 7.252, 19.72], [5.183, 0.827, 21.809], [1.433, 3.663, 15.728], [5.133, 6.076, 23.765], [4.949, 4.844, 19.526], [2.936, 8.19, 18.39], [7.759, 7.299, 19.183], [5.736, 1.775, 12.925], [5.129, 2.583, 23.762], [1.068, 8.251, 12.714], [3.128, 9.875, 16.404], [1.186, 7.838, 23.403], [1.181, 0.837, 23.398], [6.602, 3.716, 19.069], [3.77, 9.584, 22.292], [7.576, 6.081, 23.824], [9.014, 2.588, 22.29], [10.438, 0.59, 17.616], [10.386, 9.596, 23.784], [3.764, 2.584, 22.285], [2.5, 1.85, 17.268], [5.907, 4.302, 15.36], [8.034, 6.102, 17.628], [9.537, 0.687, 19.521], [6.08, 9.159, 15.646], [6.426, 4.332, 23.392], [0.42, 2.613, 17.023], [9.023, 9.588, 22.304], [2.655, 7.836, 22.008], [5.97, 1.749, 18.973], [0.985, 2.714, 19.127], [5.712, 2.24, 17.115], [1.89, 7.638, 11.043], [7.091, 8.843, 17.865], [3.412, 6.112, 20.232], [4.76, 9.111, 17.612], [9.718, 4.18, 12.483], [7.874, 8.206, 11.19], [9.686, 1.186, 13.827], [5.595, 6.795, 14.556], [9.723, 4.156, 17.715], [9.155, 2.604, 20.234], [10.063, 6.307, 17.003], [1.043, 9.032, 15.443], [0.126, 6.192, 14.931], [7.332, 3.907, 16.989], [10.011, 8.08, 14.16], [8.752, 8.04, 15.926], [8.976, 2.523, 16.031], [8.242, 0.026, 15.798], [3.892, 3.321, 16.212], [1.509, 4.865, 13.953], [0.301, 7.984, 18.2]]}, "structure_after_r2SCAN": {"cell_angstrom": [10.5, 10.5, 29.0], "elements": "O Si O O O O O O Si Si O O O Si O O O Si O O Si O O O Si Si O Si Si Si Si O O O O O O Si Si O Si O Si O O O O O Si Si O O O Si O O O Si O O Si O Si O O Si Si O O O O O Hf O O O Hf O O O O O O O O O Hf O Hf O O O O O O O Hf O O O O O Hf O Hf O O O Hf O Hf Hf Hf O O O Hf O Hf Hf O O O Hf Hf O Hf O Hf O O Hf O O O Hf O Hf Hf Hf O Hf O O Po O O Tm O Po O O O O Tm O O Tm Tm O O O Tm Tm O", "tags": "110000110001111101010001101100011000100010010101110001001001010101101000212111222211222212122122111221111212222212121111211221222122111112122111111111111111111111111", "positions_angstrom": [[0.642, 6.139, 11.443], [0.781, 1.148, 9.27], [7.84, 9.416, 5.642], [8.157, 5.403, 7.431], [1.144, 0.239, 5.888], [3.814, 4.537, 5.629], [3.221, 5.392, 14.405], [6.93, 0.829, 9.605], [5.002, 1.686, 6.164], [2.759, 5.348, 6.591], [5.724, 2.92, 5.418], [8.108, 9.214, 12.581], [4.329, 0.268, 9.474], [2.122, 10.102, 14.644], [5.707, 7.703, 11.682], [1.484, 3.246, 12.728], [7.448, 3.324, 8.939], [9.628, 5.588, 11.257], [1.737, 1.59, 8.01], [7.173, 1.901, 18.45], [8.158, 5.497, 5.803], [0.932, 2.723, 5.69], [3.029, 6.828, 6.01], [9.334, 5.022, 9.766], [7.131, 9.646, 15.967], [9.995, 9.21, 8.694], [9.806, 8.55, 10.138], [3.274, 0.22, 10.693], [6.322, 9.556, 6.208], [4.019, 7.942, 6.626], [8.679, 4.283, 8.481], [5.229, 5.716, 10.008], [3.105, 8.962, 14.13], [1.177, 5.092, 6.49], [6.14, 9.698, 7.825], [0.122, 8.522, 5.645], [7.016, 2.476, 13.914], [4.744, 5.787, 8.488], [5.435, 4.437, 5.872], [9.903, 0.354, 8.743], [4.855, 6.293, 11.502], [5.652, 0.36, 5.547], [0.051, 3.935, 6.268], [8.368, 2.193, 11.233], [9.838, 3.474, 7.663], [5.838, 2.79, 10.962], [8.956, 8.503, 7.681], [1.76, 0.071, 10.079], [8.227, 1.904, 14.81], [7.173, 2.34, 10.207], [4.578, 7.365, 8.062], [5.369, 8.294, 5.794], [9.338, 4.465, 5.314], [4.821, 5.651, 14.218], [8.583, 6.984, 5.403], [2.973, 9.179, 6.535], [0.423, 2.234, 10.364], [1.333, 9.26, 6.492], [5.412, 1.902, 7.709], [3.343, 1.598, 11.575], [9.041, 8.372, 6.059], [1.865, 0.788, 13.553], [1.845, 1.586, 6.391], [8.433, 6.628, 11.65], [5.596, 4.886, 7.435], [2.578, 2.108, 12.963], [5.673, 0.558, 8.65], [3.397, 1.702, 5.981], [3.267, 6.622, 11.672], [3.217, 5.222, 8.174], [0.969, 8.95, 8.049], [6.674, 5.241, 5.174], [5.871, 8.729, 23.047], [3.45, 9.347, 11.511], [9.828, 6.99, 23.42], [1.124, 10.832, 19.282], [4.92, 8.951, 13.436], [3.451, 3.489, 19.778], [1.77, 10.486, 23.467], [4.574, 10.478, 23.416], [2.088, 5.231, 21.643], [9.869, 5.242, 21.457], [3.892, 0.899, 18.815], [3.345, 5.184, 17.481], [1.77, 6.98, 23.461], [7.344, 1.732, 21.656], [5.87, 1.729, 23.043], [7.016, 10.482, 23.473], [9.757, 5.119, 19.419], [9.875, 1.733, 21.46], [5.202, 5.179, 12.636], [9.82, 3.493, 23.411], [2.094, 1.731, 21.652], [0.474, 6.555, 18.688], [4.625, 8.723, 21.458], [7.347, 8.736, 21.662], [0.912, 10.366, 17.243], [5.262, 7.289, 18.882], [3.821, 2.582, 13.879], [4.617, 5.228, 21.451], [1.764, 3.485, 23.462], [5.537, 10.718, 12.67], [2.1, 2.085, 19.125], [8.446, 10.374, 19.882], [10.041, 2.557, 12.166], [9.877, 8.747, 21.467], [8.468, 6.785, 19.79], [7.341, 5.237, 21.65], [3.208, 6.98, 21.934], [7.011, 3.482, 23.462], [8.459, 6.986, 21.946], [0.62, 5.234, 23.04], [1.273, 8.226, 19.396], [4.623, 1.725, 21.456], [1.083, 4.035, 15.426], [4.573, 6.974, 23.412], [4.166, 5.568, 19.144], [2.453, 8.979, 18.001], [7.064, 7.823, 18.732], [5.51, 2.124, 12.793], [4.569, 3.481, 23.409], [0.914, 8.542, 12.615], [2.778, 10.644, 16.032], [0.626, 8.736, 23.05], [0.621, 1.735, 23.045], [5.867, 4.44, 18.8], [3.21, 10.482, 21.939], [7.016, 6.979, 23.471], [8.454, 3.486, 21.937], [9.932, 1.308, 17.399], [9.826, 10.494, 23.431], [3.204, 3.482, 21.932], [1.903, 2.258, 17.179], [5.53, 4.724, 15.32], [7.474, 6.627, 17.263], [8.958, 1.574, 19.229], [5.639, 9.606, 15.266], [5.866, 5.23, 23.039], [-0.016, 3.257, 16.842], [8.463, 10.486, 21.951], [2.095, 8.734, 21.655], [5.351, 2.443, 18.899], [0.469, 3.41, 18.954], [5.016, 2.676, 17.02], [1.778, 7.93, 11.007], [6.633, 9.474, 17.535], [2.796, 6.984, 19.884], [4.292, 9.851, 17.371], [9.616, 4.468, 12.437], [7.703, 8.358, 10.92], [9.514, 1.612, 13.844], [5.267, 7.177, 14.253], [9.325, 4.872, 17.412], [8.558, 3.532, 19.88], [9.615, 7.02, 16.785], [0.635, 9.704, 15.19], [-0.146, 6.757, 14.777], [6.95, 4.403, 16.92], [9.73, 8.606, 13.945], [8.303, 8.585, 15.589], [8.591, 3.086, 15.863], [7.769, 0.583, 15.598], [3.388, 3.72, 16.019], [1.18, 5.346, 13.788], [-0.162, 8.83, 17.821]]}, "notes_on_the_results": {"known_limit": "Where our DFT code holds a lanthanide's 4f shell in the core, it uses pslibrary's PAW files with an added f projector. That projector was set by agreement with VASP, so a repeat in VASP isn't wholly independent. "}, "run_times": ["melt and quench of 2 cells with the learned potential PET-MAD, 64 runs (165 atoms): 2,279 to 7,648 s each on 4 vCPUs (AMD EPYC, Intel Xeon).", "r²SCAN relaxation in our DFT code, 127 runs (165 atoms): 363 to 1,879 s each on 16 vCPUs (AMD EPYC, Intel Xeon).", "HSE06 single point in our DFT code, 4 runs (165 atoms): 775 to 1,304 s each on 16 vCPUs (AMD EPYC, Intel Xeon)."]}